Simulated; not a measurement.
{"molecule": "RhFCl", "what": "How chlorofluororhodium ionises, takes up an electron and breaks into ions, in the gas", "formula": "ClFRh", "about": "Each species is calculated as one molecule in vacuum, in its lowest form found. Molecules are chosen to fill series, and some have never been made.", "series": ["The ions of MFCl, in the gas", "The ions of RhClX, in the gas", "The ions of RhFX, in the gas", "The ions of RhFₙCl, in the gas", "The ions of RhF₂₋ₙClₙ, in the gas", "The ions of RhFClₙ, in the gas", "Ions by the loss of F from MFCl, in the gas", "Ions by the loss of X from RhClX, in the gas", "Ions by the loss of F from RhFX, in the gas", "Ions by the loss of F from RhFClₙ, in the gas", "Ions by the loss of Cl from MFCl, in the gas", "Ions by the loss of Cl from RhClX, in the gas", "Ions by the loss of X from RhFX, in the gas", "Ions by the loss of Cl from RhFₙCl, in the gas"], "method": {"program": "PySCF 2.15.1, with density fitting. Our own code converges most of its orbitals, by direct minimisation, moves the atoms, and does some of its sums in a faster order.", "structures": "Relaxed in ωB97X-D3(BJ) and def2-TZVP (def2-SVP on C and H past 12 atoms), with core potentials beyond Kr, and with diffuse s and p functions for an anion. Differences of its forces gave the harmonic vibrations. Hirshfeld's charges and spins rest on spherical, spin-restricted Hartree–Fock atoms in their ground configurations, with fractional fillings.", "search": "A neutral's shapes, conformers and spins were searched with the learned potential OrbMol-v2, and then with DFT. Each ion was relaxed in its likely spins, first in def2-SVP, from the neutral's structure, from forms that the potential proposed and, with up to 8 atoms, from stretched and bent ones. It's the lowest form that any start reached, even if its bonds changed. Other isomers weren't searched for, and may lie lower.", "energies": "Differences of single points on those structures, with all electrons and scalar relativity (X2C), in x2c-TZVPPall with diffuse s, p and d functions (on H, x2c-TZVPall with a diffuse s). Each electronic state is the lowest found in ωB97X-D3(BJ), and the other methods start from it. Open shells are unrestricted, and so is a singlet where that was found to lower it. The main method is ωB97M-V, whose VV10 term is added after convergence, and B2GP-PLYP is a double hybrid. Each species has the spin that is lowest in ωB97M-V, unless all three other functionals put another lower. PBE0, and r²SCAN more so, tend to spread a hole or an extra electron too widely, which makes such ions too stable. An anion counts only if it holds its electron, in ωB97M-V and at its own structure, since the energy of one that doesn't depends on the basis.", "CCSD(T)": "On BHandHLYP's determinant of the same state, in x2c-QZVPPall with diffuse s to f functions (on H, x2c-TZVPPall with diffuse s and p). The empty orbitals are cut to the natural ones with fillings over about 10⁻⁴, and MP2 adds the rest. The valence is correlated, with the outer core of groups 1 to 12 and the filled d shell of groups 13 and 14. It isn't extrapolated to a complete basis.", "shared_terms": "Every method's value includes the same spin–orbit shift, from two-component X2C with Boettger's screening, in a split-valence basis, with 30% exact and 70% non-collinear Slater exchange, whose spin part is scaled where a transition metal's spin would otherwise change. In tests that scaling itself lowered a state by up to 0.14 eV (2% of an ionisation energy), and which states had it isn't recorded. The shift can also miss much of a degenerate level's lowering, which matters most in small radicals of heavy metals. Adiabatic values and thresholds are for 0 K, with the same unscaled zero-point energies. Vertical ones have none. An affinity is positive where the anion lies below the neutral.", "neutrals_whose_search_was_refined_in_PBE0-D3(BJ)_in_dft": ["RhCl", "RhF"]}, "checks_against_measurements": ["On 24 measured vertical ionisation energies of transition metals' compounds (d⁰ and d¹⁰ halides and oxides, metallocenes and two carbonyls), ωB97M-V is off by a mean of 0.22 eV (2.3%), which passes the limit of 5% that was set beforehand, as do its trends. It had no case like this one, so this counts as unchecked.", "On 23 measured adiabatic ionisation energies of transition metals' compounds (small oxides, carbonyls, Cp compounds and three monofluorides), ωB97M-V is off by a mean of 0.22 eV (2.9%), which passes the limit of 5% that was set beforehand, as do its trends. It had no case like this one, so this counts as unchecked.", "On 36 measured adiabatic electron affinities of transition metals' compounds (mostly oxides and carbonyls, with only two halides), ωB97M-V is off by a mean of 0.20 eV (9.8%), which passes the limit of 12% that was set beforehand, as do its trends. It had no case like this one, so this counts as unchecked.", "On 14 measured vertical detachment energies (two thirds of them of metal halides' closed-shell anions), ωB97M-V is off by a mean of 0.13 eV (2.7%), but that is too few to judge. It gave no value for 1 more. Its mean signed error is -2.0%, and its largest is 0.22 eV. Its differences between related molecules are 17% off, and 5 of the 5 that are clearly not zero have the right sign. The other methods' mean errors are PBE0-D3(BJ) 11.1% on 14, r²SCAN-D4 15.0% on 14, B2GP-PLYP-D3(BJ) 5.4% on 14, CCSD(T) 1.2% on 14.", "On 16 measured thresholds of dissociative ionisation (of halomethanes, three hydrides and three carbonyls), ωB97M-V is off by a mean of 0.25 eV (2.1%), which passes the limit of 3% that was set beforehand, as do its trends. It had no case like this one, so this counts as unchecked.", "Vertical affinities and the other thresholds have no check of their own."], "check_of_the_search": "120 of these molecules, of up to 25 atoms, were drawn at random and calculated again from other starts, with twice the search. Of 63 main-group ones, 59 kept their ionisation energies and adiabatic affinity within 0.05 eV (about 0.5% of an ionisation energy), and in 1 a value changed by over 0.2 eV or only one search found the ion. Of 57 with a transition metal, 54 kept their ionisation energies and adiabatic affinity within 0.05 eV (about 0.5% of an ionisation energy), and in none a value changed by over 0.2 eV or only one search found the ion.", "check_in_a_second_code": "Psi4 1.11 repeated ωB97M-V's single points for 56 small molecules drawn at random, from its own first guess and with no search for the electronic state. Of 99 adiabatic ionisation energies and affinities, 88 agree within 0.02 eV (about 0.2% of an ionisation energy, or 1% of an affinity), and 9 differ by over 0.1 eV. In 8 of those Psi4's total energies are the higher, as they would be if it stopped in a higher state. The median difference is 0.3 meV. ", "doubts": ["Some of these results are doubtful; see the notes after them."], "ionisation": {"vertical_ionisation_energy": {"eV": {"ωB97M-V": 10.81, "PBE0-D3(BJ)": 10.46, "r²SCAN-D4": 10.03, "B2GP-PLYP-D3(BJ)": 10.47, "CCSD(T)": 10.57}, "agreement": "They agree on its sign, and span 0.78 eV (7% of ωB97M-V's).", "of_which_eV": {"spin–orbit": -0.05}}, "adiabatic_ionisation_energy": {"eV": {"ωB97M-V": 10.59, "PBE0-D3(BJ)": 10.44, "r²SCAN-D4": 10.23, "B2GP-PLYP-D3(BJ)": 10.44, "CCSD(T)": 10.55}, "agreement": "They agree on its sign, and span 0.36 eV (3% of ωB97M-V's).", "of_which_eV": {"zero-point": 0.02, "spin–orbit": -0.03}}, "the_ion's_relaxation_from_the_neutral's_structure_in_ωB97M-V_eV": -0.26, "the_orbital_that_is_emptied_in_ωB97M-V": {"percent_on": {"Rh 4d": 100}, "rms_radius_Å": 0.9, "without_that_electron_it_is_a": "quintet"}}, "attachment": {"vertical_electron_affinity": {"eV": {"ωB97M-V": 2.75, "PBE0-D3(BJ)": 2.68, "r²SCAN-D4": 2.78, "B2GP-PLYP-D3(BJ)": 2.87, "CCSD(T)": 2.92}, "agreement": "They agree on its sign, and span 0.24 eV (9% of ωB97M-V's).", "of_which_eV": {"spin–orbit": 0.02}}, "adiabatic_electron_affinity": {"eV": {"ωB97M-V": 2.94, "PBE0-D3(BJ)": 2.8, "r²SCAN-D4": 2.9, "B2GP-PLYP-D3(BJ)": 3.01, "CCSD(T)": 3.01}, "agreement": "They agree on its sign, and span 0.21 eV (7% of ωB97M-V's).", "of_which_eV": {"zero-point": 0.02, "spin–orbit": 0.03}}, "anion's_vertical_detachment_energy": {"eV": {"ωB97M-V": 3.14, "PBE0-D3(BJ)": 3.02, "r²SCAN-D4": 3.04, "B2GP-PLYP-D3(BJ)": 3.28, "CCSD(T)": 3.24}, "agreement": "They agree on its sign, and span 0.26 eV (8% of ωB97M-V's).", "of_which_eV": {"spin–orbit": 0.02}}, "the_ion's_relaxation_from_the_neutral's_structure_in_ωB97M-V_eV": -0.17, "the_extra_electron's_orbital_in_the_relaxed_anion_in_ωB97M-V": {"percent_on": {"Rh 4d": 58, "Rh 5s": 31, "F 2p": 5, "Cl 3p": 4}, "rms_radius_Å": 1.5, "without_that_electron_it_is_a": "quartet"}}, "breaking": {"a_threshold_is": "The least energy that an electron has to bring, for two parts at rest in their lowest forms. An ion can appear later than that, since no barrier or rate of breaking is calculated, and attachment happens only at the molecule's resonances, which aren't calculated either. A negative threshold means that the step gives out energy. To break a bond into neutrals or an ion pair, an electron usually has to excite the molecule first, which can take several eV more than the energy given. Only the breaks that are listed were calculated, and another, such as one within a ligand or the loss of H2 or HX, may need less.", "breaks": [{"parts": [{"species": "RhCl", "name": "rhodium monochloride", "spins": {"RhCl": "triplet", "RhCl⁺": "quartet", "RhCl⁻": "doublet"}, "in_ωB97M-V_eV": {"adiabatic ionisation energy": 9.02, "adiabatic electron affinity": 1.52}}, {"species": "F", "name": "fluorine atom", "spins": {"F": "doublet", "F⁺": "triplet", "F⁻": "singlet"}, "in_ωB97M-V_eV": {"adiabatic ionisation energy": 17.43, "adiabatic electron affinity": 3.34}}], "thresholds": [{"bond dissociation energy at 0 K": "RhFCl → RhCl + F", "eV": {"ωB97M-V": 3.92, "PBE0-D3(BJ)": 3.95, "r²SCAN-D4": 4.22, "B2GP-PLYP-D3(BJ)": 3.9, "CCSD(T)": 4.05}, "agreement": "They agree on its sign, and span 0.32 eV (8% of ωB97M-V's).", "of_which_eV": {"zero-point": -0.06, "spin–orbit": -0.04}}, {"dissociative ionisation": "e⁻ + RhFCl → RhCl⁺ + F + 2 e⁻", "eV": {"ωB97M-V": 12.94, "PBE0-D3(BJ)": 12.86, "r²SCAN-D4": 13.0, "B2GP-PLYP-D3(BJ)": 12.94, "CCSD(T)": 13.0}, "agreement": "They agree on its sign, and span 0.14 eV (1% of ωB97M-V's).", "of_which_eV": {"zero-point": -0.05, "spin–orbit": -0.08}, "dissociation_energy_of_RhFCl⁺_into_these_in_ωB97M-V_eV": 2.35}, {"dissociative ionisation": "e⁻ + RhFCl → RhCl + F⁺ + 2 e⁻", "eV": {"ωB97M-V": 21.35, "PBE0-D3(BJ)": 21.38, "r²SCAN-D4": 21.75, "B2GP-PLYP-D3(BJ)": 21.27, "CCSD(T)": 21.38}, "agreement": "They agree on its sign, and span 0.48 eV (2% of ωB97M-V's).", "of_which_eV": {"zero-point": -0.06, "spin–orbit": -0.04}, "dissociation_energy_of_RhFCl⁺_into_these_in_ωB97M-V_eV": 10.76}, {"dissociative attachment": "e⁻ + RhFCl → RhCl⁻ + F", "eV": {"ωB97M-V": 2.41, "PBE0-D3(BJ)": 2.45, "r²SCAN-D4": 2.58, "B2GP-PLYP-D3(BJ)": 2.49, "CCSD(T)": 2.47}, "agreement": "They agree on its sign, and span 0.17 eV (7% of ωB97M-V's).", "of_which_eV": {"zero-point": -0.06, "spin–orbit": -0.12}, "dissociation_energy_of_RhFCl⁻_into_these_in_ωB97M-V_eV": 5.35}, {"dissociative attachment": "e⁻ + RhFCl → RhCl + F⁻", "eV": {"ωB97M-V": 0.59, "PBE0-D3(BJ)": 0.73, "r²SCAN-D4": 0.94, "B2GP-PLYP-D3(BJ)": 0.54, "CCSD(T)": 0.71}, "agreement": "They agree on its sign, and span 0.40 eV (68% of ωB97M-V's).", "of_which_eV": {"zero-point": -0.06, "spin–orbit": -0.04}, "dissociation_energy_of_RhFCl⁻_into_these_in_ωB97M-V_eV": 3.53}, {"ion pair": "e⁻ + RhFCl → RhCl⁺ + F⁻ + e⁻", "eV": {"ωB97M-V": 9.61, "PBE0-D3(BJ)": 9.64, "r²SCAN-D4": 9.71, "B2GP-PLYP-D3(BJ)": 9.59, "CCSD(T)": 9.66}, "agreement": "They agree on its sign, and span 0.12 eV (1% of ωB97M-V's).", "of_which_eV": {"zero-point": -0.05, "spin–orbit": -0.08}}]}, {"parts": [{"species": "RhF", "name": "rhodium monofluoride", "spins": {"RhF": "triplet", "RhF⁺": "quartet", "RhF⁻": "quartet"}, "in_ωB97M-V_eV": {"adiabatic ionisation energy": 9.17, "adiabatic electron affinity": 1.08}}, {"species": "Cl", "name": "chlorine atom", "spins": {"Cl": "doublet", "Cl⁺": "triplet", "Cl⁻": "singlet"}, "in_ωB97M-V_eV": {"adiabatic ionisation energy": 12.99, "adiabatic electron affinity": 3.59}}], "thresholds": [{"bond dissociation energy at 0 K": "RhFCl → RhF + Cl", "eV": {"ωB97M-V": 3.42, "PBE0-D3(BJ)": 3.62, "r²SCAN-D4": 3.76, "B2GP-PLYP-D3(BJ)": 3.47, "CCSD(T)": 3.56}, "agreement": "They agree on its sign, and span 0.34 eV (10% of ωB97M-V's).", "of_which_eV": {"zero-point": -0.04, "spin–orbit": -0.1}}, {"dissociative ionisation": "e⁻ + RhFCl → RhF⁺ + Cl + 2 e⁻", "eV": {"ωB97M-V": 12.59, "PBE0-D3(BJ)": 12.68, "r²SCAN-D4": 12.77, "B2GP-PLYP-D3(BJ)": 12.63, "CCSD(T)": 12.68}, "agreement": "They agree on its sign, and span 0.18 eV (1% of ωB97M-V's).", "of_which_eV": {"zero-point": -0.03, "spin–orbit": -0.08}, "dissociation_energy_of_RhFCl⁺_into_these_in_ωB97M-V_eV": 2.0}, {"dissociative ionisation": "e⁻ + RhFCl → RhF + Cl⁺ + 2 e⁻", "eV": {"ωB97M-V": 16.41, "PBE0-D3(BJ)": 16.59, "r²SCAN-D4": 16.79, "B2GP-PLYP-D3(BJ)": 16.35, "CCSD(T)": 16.47}, "agreement": "They agree on its sign, and span 0.44 eV (3% of ωB97M-V's).", "of_which_eV": {"zero-point": -0.04, "spin–orbit": -0.07}, "dissociation_energy_of_RhFCl⁺_into_these_in_ωB97M-V_eV": 5.81}, {"dissociative attachment": "e⁻ + RhFCl → RhF⁻ + Cl", "eV": {"ωB97M-V": 2.34, "PBE0-D3(BJ)": 2.34, "r²SCAN-D4": 2.33, "B2GP-PLYP-D3(BJ)": 2.2, "CCSD(T)": 2.22}, "agreement": "They agree on its sign, and span 0.14 eV (6% of ωB97M-V's).", "of_which_eV": {"zero-point": -0.05, "spin–orbit": -0.08}, "dissociation_energy_of_RhFCl⁻_into_these_in_ωB97M-V_eV": 5.28}, {"dissociative attachment": "e⁻ + RhFCl → RhF + Cl⁻", "eV": {"ωB97M-V": -0.17, "PBE0-D3(BJ)": 0.1, "r²SCAN-D4": 0.19, "B2GP-PLYP-D3(BJ)": -0.04, "CCSD(T)": 0.04}, "agreement": "They disagree on its sign, and span 0.36 eV (212% of ωB97M-V's).", "of_which_eV": {"zero-point": -0.04, "spin–orbit": -0.06}, "dissociation_energy_of_RhFCl⁻_into_these_in_ωB97M-V_eV": 2.78}, {"ion pair": "e⁻ + RhFCl → RhF⁺ + Cl⁻ + e⁻", "eV": {"ωB97M-V": 9.0, "PBE0-D3(BJ)": 9.16, "r²SCAN-D4": 9.2, "B2GP-PLYP-D3(BJ)": 9.12, "CCSD(T)": 9.15}, "agreement": "They agree on its sign, and span 0.20 eV (2% of ωB97M-V's).", "of_which_eV": {"zero-point": -0.03, "spin–orbit": -0.04}}]}], "notes": ["In ωB97M-V the lowest dissociative ionisation here is e⁻ + RhFCl → RhF⁺ + Cl + 2 e⁻, at 12.59 eV. It's the lowest in the other methods too.", "In ωB97M-V the lowest dissociative attachment here is e⁻ + RhFCl → RhF + Cl⁻, at -0.17 eV. It's the lowest in the other methods too."]}, "structures": [{"species": "RhFCl", "spin": "quartet", "⟨S²⟩_in_ωB97M-V": 3.76, "spins_relaxed": ["doublet", "quartet"], "electronic_energies_of_other_low_spins_over_this_one_eV": {"doublet": {"ωB97M-V": 0.48, "PBE0-D3(BJ)": 0.37, "r²SCAN-D4": 0.21, "B2GP-PLYP-D3(BJ)": 0.46, "note": "This is a mixture of spins (⟨S²⟩ is 1.76 in ωB97M-V), so the pure doublet's gap may differ much."}}, "starts_relaxed": {"by the learned potential": 18, "by DFT": 11}, "in_ωB97X-D3(BJ)": {"parts": [{"part": "Rh", "count": 1, "Hirshfeld_charge_e": 0.55, "Hirshfeld_spin": 2.43}, {"part": "F", "count": 1, "distances_Å": {"Rh–F": 1.856}, "Hirshfeld_charge_e": -0.31, "Hirshfeld_spin": 0.26}, {"part": "Cl", "count": 1, "distances_Å": {"Rh–Cl": 2.19}, "Hirshfeld_charge_e": -0.24, "Hirshfeld_spin": 0.31}], "angles_degrees": {"Cl–Rh–F": [179]}, "zero_point_energy_eV": 0.078, "harmonic_wavenumbers_cm⁻¹": "100 102 406 646", "atoms_Å": "Rh 0.000 0.000 0.000; F -1.099 -1.422 -0.463; Cl 1.315 1.669 0.532"}}, {"species": "RhFCl⁺", "spin": "triplet", "⟨S²⟩_in_ωB97M-V": 2.01, "spins_relaxed": ["singlet", "triplet", "quintet", "septet"], "electronic_energies_of_other_low_spins_over_this_one_eV": {"quintet": {"ωB97M-V": 0.21, "PBE0-D3(BJ)": 0.03, "r²SCAN-D4": -0.16, "B2GP-PLYP-D3(BJ)": 0.07}, "singlet": {"ωB97M-V": 0.29, "PBE0-D3(BJ)": 0.25, "r²SCAN-D4": 0.16, "B2GP-PLYP-D3(BJ)": 0.34, "note": "This is a mixture of spins (⟨S²⟩ is 1.01 in ωB97M-V), so the pure singlet's gap may differ much. It's probably about twice as large."}}, "starts_relaxed": {"by the learned potential": 72, "by DFT": 22}, "in_ωB97X-D3(BJ)": {"parts": [{"part": "Rh", "count": 1, "Hirshfeld_charge_e": 1.01, "Hirshfeld_spin": 1.23}, {"part": "F", "count": 1, "distances_Å": {"Rh–F": 1.773}, "Hirshfeld_charge_e": -0.14, "Hirshfeld_spin": 0.26}, {"part": "Cl", "count": 1, "distances_Å": {"Rh–Cl": 2.105}, "Hirshfeld_charge_e": 0.12, "Hirshfeld_spin": 0.52}], "angles_degrees": {"Cl–Rh–F": [180]}, "zero_point_energy_eV": 0.093, "harmonic_wavenumbers_cm⁻¹": "126 128 494 751", "atoms_Å": "Rh 0.000 0.000 0.000; F -1.184 -0.523 -1.212; Cl 1.399 0.621 1.446"}}, {"species": "RhFCl⁻", "spin": "triplet", "⟨S²⟩_in_ωB97M-V": 2.01, "spins_relaxed": ["singlet", "triplet"], "electronic_energies_of_other_low_spins_over_this_one_eV": {"singlet": {"ωB97M-V": 0.4, "PBE0-D3(BJ)": 0.42, "r²SCAN-D4": 0.52, "B2GP-PLYP-D3(BJ)": 0.5, "note": "This is a mixture of spins (⟨S²⟩ is 1.00 in ωB97M-V), so the pure singlet's gap may differ much. It's probably about twice as large."}}, "starts_relaxed": {"by the learned potential": 40, "by DFT": 15}, "in_ωB97X-D3(BJ)": {"parts": [{"part": "Rh", "count": 1, "Hirshfeld_charge_e": -0.04, "Hirshfeld_spin": 1.8}, {"part": "F", "count": 1, "distances_Å": {"Rh–F": 1.98}, "Hirshfeld_charge_e": -0.47, "Hirshfeld_spin": 0.1}, {"part": "Cl", "count": 1, "distances_Å": {"Rh–Cl": 2.295}, "Hirshfeld_charge_e": -0.49, "Hirshfeld_spin": 0.11}], "angles_degrees": {"Cl–Rh–F": [180]}, "zero_point_energy_eV": 0.061, "harmonic_wavenumbers_cm⁻¹": "98 99 303 477", "atoms_Å": "Rh 0.000 0.000 0.000; F -1.268 -1.412 -0.563; Cl 1.467 1.641 0.649"}}], "notes_on_the_results": {"doubts": ["The methods disagree on the spin of RhFCl⁺: the quintet is lower in r²SCAN-D4, by up to 0.16 eV. The relaxed RhFCl⁺ is taken as the triplet in every method.", "In ωB97M-V, RhCl⁻ is a mixture of spins (⟨S²⟩ is 1.00, against 0.75 for a pure doublet), and no energy is corrected for that.", "In r²SCAN-D4, RhF slid away from the electronic state that it started in.", "The methods disagree on the spin of RhF⁻: the doublet is lower in ωB97M-V, by up to 0.05 eV. The relaxed RhF⁻ is taken as the quartet in every method.", "In r²SCAN-D4, RhF⁻ slid away from the electronic state that it started in.", "In r²SCAN-D4 the adiabatic ionisation energy is above the vertical one, by up to 0.17 eV in electronic energy, which a method's own lowest structures and states couldn't give. These are single points on ωB97X-D3(BJ)'s, so at least one of the two values is poor there."]}, "run_times": ["search over shapes, conformers and spins, with the learned potential OrbMol-v2 (3 atoms): 12 s on 4 vCPUs (AMD EPYC).", "ωB97X-D3(BJ) relaxations of a neutral species, with its vibrations, and its single points in four functionals and with spin–orbit coupling, and its ions at that structure, its Hartree–Fock orbitals and its dipole in small fields, in PySCF, 5 runs (1 to 3 atoms): 14 to 543 s each on 4 vCPUs (AMD EPYC).", "CCSD(T) in a quadruple-zeta basis, in PySCF, 12 runs (2 to 3 atoms): 89 to 434 s each on 8 vCPUs (AMD EPYC, Intel Xeon).", "search over the ions' shapes, conformers and spins, with the learned potential OrbMol-v2 (3 atoms): 31 s on 4 vCPUs (AMD EPYC).", "ωB97X-D3(BJ) relaxations of a cation, with its vibrations, and its single points in four functionals and with spin–orbit coupling, in PySCF, 5 runs (1 to 3 atoms): 10 to 686 s each on 4 vCPUs (AMD EPYC).", "ωB97X-D3(BJ) relaxations of an anion, with its vibrations, and its single points in four functionals and with spin–orbit coupling, in PySCF, 5 runs (1 to 3 atoms): 13 to 789 s each on 4 vCPUs (AMD EPYC).", "CCSD(T) in a quadruple-zeta basis, in PySCF, 6 runs (1 atoms): 6 to 10 s each on 4 vCPUs (AMD EPYC)."]}